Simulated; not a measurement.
{"formula": "PrPtSi", "space_group": "I4_1md", "property": "Bader charges", "method": {"name": "r²SCAN, with Bader's analysis of the density", "program": "our DFT code", "known_error": "In our tests on ten compounds of lanthanides with 4f in the core, our DFT code's charge on the lanthanide was 0.03 to 0.08 e higher than VASP's, and no other element's differed by more."}, "notes": ["A Bader charge is not an oxidation state: in a salt it's usually smaller, and in an alloy it also counts how the atoms share the space.", "Our own script averages the atoms' charges, and gives any maximum of the density on a bond between two like atoms of a non-metal or metalloid to those atoms.", "Electrons between the atoms, as in an electride, count as an atom's unless the density has a maximum there.", "The values leave out spin–orbit coupling.", "The remaining notes are on the crystal's structure and ground state.", "Pr is calculated as trivalent, with its 4f electrons held in the core, so their moment and levels are left out. Its PAW file is pslibrary's, regenerated with an added f projector that was set by agreement with VASP.", "The ground state's values with spin–orbit coupling are our DFT code's without it, plus the changes that VASP finds in r²SCAN, since our DFT code can't add it with our PAW files that hold 4f electrons in the core."], "caution": "The crystal's structure or ground state is in some doubt; see the notes after the results.", "structure": {"cell": {"a": 4.241, "c": 14.456}, "sites": [["Pr", "4a", 0, 0, 0], ["Pt", "4a", 0, 0, 0.4123], ["Si", "4a", 0, 0, 0.5807]], "relaxed_in": "r²SCAN", "starting_structure": "a calculated one from the Materials Project"}, "values": {"mean_charges_e": {"Pr": 1.68, "Pt": -1.79, "Si": 0.11}, "mean_basin_volumes_Å3": {"Pr": 20.0, "Pt": 27.2, "Si": 17.8}}, "ground_state": {"method": "r²SCAN", "program": "our DFT code", "energy_above_hull_meV_per_atom": 0, "magnetic_order_without_4f_moments": "none"}, "notes_on_the_results": {"notes": ["The remaining notes are on the crystal's structure and ground state.", "Learned potentials relaxed some other structures of this formula and put them higher, and DFT didn't calculate them, so one may still be lower."]}, "run_times": {"this_property": ["Our DFT code, r²SCAN single point with Bader charges (6 atoms, 800 k-points): 23 s on 4 vCPUs (AMD EPYC)."]}}